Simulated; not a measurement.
{"formula": "Ti7V6", "space_group": "R-3m", "property": "plasma frequency and Fermi velocity", "method": {"name": "r²SCAN", "program": "The DFT code and BoltzTraP2 26.3.1", "known_error": "In our tests on 28 metals, its plasma frequencies missed the measured ones by 13% in the median and were mostly too high, most of all in the magnets Fe and FeSn, at 1.7 and 2.6 times the measured."}, "notes": ["BoltzTraP2 interpolated the bands from 968 irreducible k-points. The sums over the Fermi surface are at 300 K, without spin–orbit coupling. The plasma frequency is Drude's, unscreened. All electrons are taken to have one mean free path λ, which isn't calculated. Correlations that make electrons heavier are left out.", "These are the figures of the magnetic order that is given, and can change much with that order.", "The remaining notes are on the crystal's structure and ground state.", "r²SCAN can give a metal moments that are too large, or that the real one lacks, and can choose the wrong order."], "values": {"plasma_frequency_eV": 2.41, "rms_fermi_velocity_1e5_m_per_s": 1.55, "resistivity_times_mean_free_path_1e-16_ohm_m2": 15.0, "lowest_plasma_frequency_eV": 1.42, "highest_plasma_frequency_eV": 2.77, "resistivity_times_mean_free_path_along_best_axis_1e-16_ohm_m2": 11.8, "resistivity_times_mean_free_path_along_worst_axis_1e-16_ohm_m2": 32.7, "spin_polarisation_of_current_percent": 23}, "structure": {"cell": {"a": 4.912, "c": 28.962}, "sites": [["Ti", "3a", 0, 0, 0], ["Ti", "6c", 0, 0, 0.1666], ["Ti", "6c", 0, 0, 0.3521], ["Ti", "6c", 0, 0, 0.4569], ["V", "18h", 0.1648, 0.8352, 0.7441]], "relaxed_in": "r²SCAN", "starting_structure": "a calculated one from the Open Quantum Materials Database"}, "ground_state": {"method": "r²SCAN", "program": "dft", "energy_above_hull_meV_per_atom": 152, "magnetic_order": "ferromagnetic"}, "notes_on_the_results": {"notes": ["The plasma frequency is 2.77 eV in the ab plane and 1.42 along c, with a root mean square of 2.41.", "The resistivity times λ is 11.8 × 10⁻¹⁶ Ω m² in the ab plane and 32.7 along c, with a harmonic mean of 15.0.", "The mean plasma frequency is 1.88 eV for the majority spin and 1.50 eV for the minority spin, which add in squares. In these sums the two spins have 0.49 and 0.94 states per eV and atom, with root-mean-square velocities of 2.08 and 1.19 × 10⁵ m/s. With one relaxation time, the current's spin polarisation is 23%, in favour of the majority spin."]}, "run_times": {"this_property": ["r²SCAN single point with band energies, 8 runs (13 atoms, 500 k-points, spin-polarised): from 37 s (bands at 50 k-points) to 1.8 min (bands at 320 k-points) on 16 vCPUs (Intel Xeon), summing to 9.1 min.", "BoltzTraP2, band interpolation and Boltzmann transport, 4 runs (13 atoms): from 9 s (28 bands, 50 irreducible k-points) to 18 s (29 bands, 968 irreducible k-points) on 4 vCPUs (AMD EPYC), summing to 46 s.", "Together these used 2.5 vCPU-hours."]}}